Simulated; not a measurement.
{"formula": "ZrO2", "space_group": "P4_2/mnm", "property": "Bader charges", "method": {"name": "r²SCAN, with Bader's analysis of the density", "program": "our DFT code", "known_error": "In our tests on over 100 crystals, our DFT code's and VASP's mean charges of an element differed by 0.01 e in the median, and by about 0.3 e at most, in perchlorates, where our DFT code's match a calculation with all the electrons."}, "notes": ["A Bader charge is not an oxidation state: in a salt it's usually smaller, and in an alloy it also counts how the atoms share the space.", "Our own script averages the atoms' charges, and gives any maximum of the density on a bond between two like atoms of a non-metal or metalloid to those atoms.", "The remaining notes are on the crystal's structure and ground state.", "The gap in r²SCAN is typically 20 to 30% too narrow, by our tests."], "structure": {"cell": {"a": 4.868, "c": 3.257}, "sites": [["Zr", "2a", 0, 0, 0], ["O", "4f", 0.3057, 0.3057, 0]], "relaxed_in": "r²SCAN", "starting_structure": "a calculated one from the Open Quantum Materials Database"}, "values": {"mean_charges_e": {"Zr": 2.71, "O": -1.36}, "mean_basin_volumes_Å3": {"Zr": 10.2, "O": 14.2}}, "ground_state": {"method": "r²SCAN", "program": "our DFT code", "energy_above_hull_meV_per_atom": 62, "magnetic_order": "none"}, "notes_on_the_results": {"notes": ["The remaining notes are on the crystal's structure and ground state.", "The crystal lies 62 meV per atom above another structure of this formula, a measured one (COD 2300296) in space group P2_1/c."]}, "run_times": {"this_property": ["Our DFT code, r²SCAN single point with Bader charges (6 atoms, 504 k-points): 6 s on 4 vCPUs (Intel Xeon)."]}}